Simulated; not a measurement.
{"material": "amorphous SiO₂/largely crystalline HfO₂ with an oxide layer of 75% Ca and 25% W", "family": "dipole layers between amorphous silica and largely crystalline hafnia", "design": {"dopant": "W", "codopant": "Ca", "share": 75}, "added_cations_1e14_per_cm2": {"Ca": 5.44, "W": 1.81}, "method": "Learned potentials made this structure. NEP89 quenched the two films, and PET-MAD relaxed them, and then, with every mass set to 25 u, melted the middle of the stack at 5000 K, held it at 3200 K for 4.5 ps, cooled it to 1400 K in 9 ps and then to 100 K, and relaxed it. r²SCAN at 500 eV (PAW, Γ point, dipole correction) then relaxed it for up to 12 steps, towards 0.12 eV/Å. Atoms tagged 0 stayed where the potentials put them, and those tagged 2 moved as one body. The undoped stacks' and crystalline oxides' values were calculated beforehand in the DFT code, with the same PAW files. A threshold shift is the vacuum step of a blank, which is the same stack with a layer of HfO₂, less this stack's.", "check_against_measurements": "This method missed its check: for six elements, differences between mean shifts were 0.32 V off, where 0.25 was allowed and predicting no change gives 0.44. That supports a large change's direction, and not its size. The other quantities are unchecked. No measured shift was compared for Ca. No measured shift was compared for W.", "limits": "There is no silicon channel, gate metal or fixed charge, and the layer was put at the interface by hand. The potentials have no explicit long-range electrostatics. PET-MAD's energies favour large dipoles more than r²SCAN's do, so it probably exaggerates differences between layers. The slab's free faces can set its gap. The melt's height is fixed by an assumed volume for each oxide, which the added thickness mostly repeats.", "note": "This is one small glass. Its step scatters from glass to glass by 0.6 to 1.2 V, depending on the layer, so only the mean of many is a prediction. A state's shares are as the DFT code divides it among the atoms, and another division would give other shares.", "zero_of_the_shifts": "The blank only adds HfO₂ to HfO₂, which should shift nothing, yet its vacuum step lies 0.26 ± 0.05 V from that of the stack with no layer, for an unknown cause. So the zero of these shifts is unsure by about that much, and those from the blank were mostly more negative than the measured ones.", "threshold_shift_of_all_cells_V": {"mean": -0.67, "standard_error": 0.084, "cells": 128, "mean_from_the_stack_with_no_layer": -0.406}, "r2SCAN": {"vacuum_step_hafnia_less_silica_eV": -0.153, "slab_gap_eV": 3.309, "highest_filled_state_shares": {"Si": 0.0, "O": 0.95, "Hf": 0.04, "W": 0.0, "Ca": 0.0}, "lowest_empty_state_shares": {"Si": 0.01, "O": 0.38, "Hf": 0.04, "W": 0.55, "Ca": 0.02}, "threshold_shift_V": -1.929, "largest_force_left_eV_per_angstrom": 0.055, "dopants": {"Ca": {"effective_coordination_number": 4.86, "oxygen_bond_angstrom": 2.331, "share_of_its_oxygens_on_Si": 0.23, "share_of_its_oxygens_on_Hf": 0.73}, "W": {"effective_coordination_number": 4.79, "oxygen_bond_angstrom": 1.863, "share_of_its_oxygens_on_Si": 0.18, "share_of_its_oxygens_on_Hf": 0.64}}, "Si_O_Si_bridges": 45, "oxygens_on_one_Si": 5, "O_O_bonds": 0}, "structure_from_the_learned_potentials": {"cell_angstrom": [10.5, 10.5, 29.0], "elements": "Si Si Si O O Si O Si O O O O O Si O Si O Si O O O Si O O Si O O O O O Si Si Si O Si Si O Si O O O O Si O Si O O O O O Si Si O O O Si Si O O O Si O O Si O O O O O O O O Hf O O O Hf O O O O O O O O O O O Hf Hf O O O O Hf O Hf Hf Hf Hf Hf O O O O Hf O Hf O Hf Hf O O O O Hf O O Hf O Hf Hf Hf O O Hf Hf O Hf Hf O O O O Hf O O O O O O O O O O W Ca Ca O O Ca O O O W Ca O O O Ca O O O Ca", "tags": "10000010011110101010001000001111110011000001101000111111111011110110100012221221221222211111122111212121121212221121112221122111221221211122122111111111111111111111", "positions_angstrom": [[4.481, 5.127, 11.44], [4.351, 6.326, 8.704], [2.448, 8.462, 7.855], [2.838, 4.144, 6.015], [7.627, 9.33, 5.157], [5.653, 1.527, 7.604], [5.253, 0.652, 8.891], [7.677, 0.293, 5.851], [6.146, 0.677, 6.285], [9.536, 2.536, 12.596], [7.443, 9.492, 10.346], [3.99, 6.163, 10.283], [3.311, 5.215, 12.638], [7.079, 5.138, 5.957], [9.353, 9.953, 11.665], [1.261, 4.443, 6.265], [2.264, 3.767, 9.878], [0.442, 7.311, 6.205], [4.168, 9.493, 10.728], [1.574, 8.473, 6.471], [0.241, 3.421, 5.463], [9.214, 2.897, 5.78], [8.505, 4.882, 11.98], [8.537, 1.519, 5.121], [8.112, 7.9, 5.787], [5.745, 7.101, 8.545], [7.882, 7.853, 7.408], [10.353, 6.924, 7.656], [10.173, 3.714, 10.266], [2.278, 2.716, 12.205], [0.276, 7.307, 9.179], [8.216, 0.374, 10.81], [7.494, 6.017, 11.48], [0.823, 5.994, 9.926], [7.291, 6.694, 8.397], [4.309, 4.074, 6.693], [4.22, 8.555, 13.257], [8.608, 8.585, 11.093], [3.362, 9.729, 8.203], [4.557, 2.524, 7.006], [8.149, 4.062, 5.396], [8.451, 0.153, 7.269], [8.473, 1.536, 8.138], [9.599, 7.943, 10.028], [3.922, 0.027, 9.494], [7.405, 5.312, 7.549], [1.448, 8.412, 9.129], [3.285, 7.091, 7.769], [7.002, 2.208, 8.207], [9.685, 7.836, 5.353], [3.436, 9.324, 12.156], [9.812, 3.959, 11.841], [7.714, 6.221, 9.88], [0.178, 2.714, 18.174], [7.377, 1.336, 11.771], [8.051, 1.893, 13.177], [3.086, 2.745, 10.781], [8.963, 1.168, 9.63], [8.66, 0.548, 13.92], [4.376, 4.826, 8.128], [2.053, 4.144, 13.0], [5.967, 5.617, 11.886], [4.496, 3.546, 11.01], [0.881, 4.446, 9.463], [0.984, 4.418, 7.884], [3.098, 1.284, 10.118], [2.026, 9.918, 12.328], [9.368, 2.627, 7.378], [7.198, 2.862, 14.01], [7.318, 6.586, 5.223], [1.026, 5.926, 5.627], [5.529, 4.662, 5.768], [1.504, 9.955, 19.776], [3.892, 6.429, 22.057], [6.379, 1.182, 23.816], [3.892, 9.928, 22.059], [6.816, 2.955, 19.755], [6.421, 6.429, 21.859], [1.174, 6.425, 21.88], [7.558, 4.998, 16.026], [6.378, 4.68, 23.813], [3.579, 1.175, 23.877], [5.313, 1.153, 20.239], [8.819, 8.176, 23.879], [1.133, 4.675, 23.836], [6.379, 8.185, 23.809], [9.148, 2.922, 22.065], [4.202, 1.406, 16.475], [6.6, 9.905, 19.7], [6.946, 6.732, 16.424], [2.499, 8.25, 19.83], [0.464, 4.677, 20.136], [7.863, 8.287, 20.012], [6.421, 9.936, 21.855], [2.43, 6.426, 23.46], [8.156, 9.923, 17.9], [1.337, 6.561, 19.701], [9.321, 8.275, 18.591], [10.266, 1.173, 22.359], [9.265, 1.254, 18.483], [7.672, 9.927, 23.444], [5.608, 6.206, 18.029], [1.175, 9.927, 21.879], [2.609, 1.134, 20.129], [5.185, 4.682, 20.17], [2.43, 2.924, 23.459], [5.303, 10.034, 18.154], [10.263, 4.673, 22.362], [5.245, 7.529, 15.763], [7.671, 6.426, 23.446], [2.43, 9.926, 23.46], [9.148, 9.924, 22.063], [0.207, 9.855, 18.094], [4.29, 2.295, 13.97], [6.423, 2.925, 21.857], [1.324, 2.803, 19.751], [0.606, 4.7, 12.523], [7.791, 4.737, 19.903], [7.671, 2.923, 23.446], [3.579, 8.176, 23.876], [5.01, 4.678, 22.34], [4.284, 4.596, 18.305], [6.728, 6.469, 19.776], [1.176, 2.92, 21.877], [3.894, 2.927, 22.061], [1.432, 10.077, 16.357], [4.074, 1.222, 18.634], [2.938, 3.078, 18.57], [5.009, 8.18, 22.338], [5.011, 1.178, 22.339], [5.356, 8.134, 20.172], [1.134, 8.177, 23.837], [8.817, 4.673, 23.877], [2.846, 5.932, 18.539], [10.264, 8.176, 22.362], [8.046, 6.758, 18.118], [0.029, 1.121, 20.197], [2.69, 8.699, 15.859], [1.135, 1.178, 23.837], [8.821, 1.172, 23.878], [4.121, 4.084, 16.193], [9.149, 6.425, 22.067], [3.578, 4.677, 23.875], [1.903, 1.272, 15.26], [7.813, 1.103, 19.943], [8.479, 10.193, 15.684], [4.846, 9.743, 15.587], [4.016, 8.058, 18.233], [2.068, 3.936, 14.577], [8.057, 2.816, 18.105], [3.495, 6.904, 14.7], [9.301, 1.141, 16.423], [7.972, 7.47, 12.082], [2.654, 10.336, 18.014], [3.351, 2.581, 15.364], [6.773, 2.896, 16.147], [10.365, 9.648, 15.156], [0.127, 6.758, 18.148], [0.004, 8.269, 20.25], [0.421, 0.547, 13.322], [6.8, 0.301, 15.577], [8.14, 8.362, 15.812], [5.488, 2.851, 18.233], [9.321, 4.717, 18.087]]}, "structure_after_r2SCAN": {"cell_angstrom": [10.5, 10.5, 29.0], "elements": "Si Si Si O O Si O Si O O O O O Si O Si O Si O O O Si O O Si O O O O O Si Si Si O Si Si O Si O O O O Si O Si O O O O O Si Si O O O Si Si O O O Si O O Si O O O O O O O O Hf O O O Hf O O O O O O O O O O O Hf Hf O O O O Hf O Hf Hf Hf Hf Hf O O O O Hf O Hf O Hf Hf O O O O Hf O O Hf O Hf Hf Hf O O Hf Hf O Hf Hf O O O O Hf O O O O O O O O O O W Ca Ca O O Ca O O O W Ca O O O Ca O O O Ca", "tags": "10000010011110101010001000001111110011000001101000111111111011110110100012221221221222211111122111212121121212221121112221122111221221211122122111111111111111111111", "positions_angstrom": [[4.56, 5.155, 11.449], [4.351, 6.326, 8.704], [2.448, 8.462, 7.855], [2.838, 4.144, 6.015], [7.627, 9.33, 5.157], [5.653, 1.527, 7.604], [5.261, 0.629, 8.874], [7.677, 0.293, 5.851], [6.146, 0.677, 6.285], [9.761, 2.613, 12.628], [7.502, 9.582, 10.426], [4.026, 6.162, 10.279], [3.425, 5.235, 12.631], [7.079, 5.138, 5.957], [9.469, 9.97, 11.687], [1.261, 4.443, 6.265], [2.294, 3.722, 9.897], [0.442, 7.311, 6.205], [4.169, 9.43, 10.702], [1.574, 8.473, 6.471], [0.241, 3.421, 5.463], [9.214, 2.897, 5.78], [8.63, 4.949, 11.993], [8.537, 1.519, 5.121], [8.112, 7.9, 5.787], [5.745, 7.101, 8.545], [7.882, 7.853, 7.408], [10.353, 6.924, 7.656], [10.224, 3.759, 10.283], [2.409, 2.76, 12.305], [0.288, 7.309, 9.182], [8.333, 0.432, 10.897], [7.578, 6.045, 11.476], [0.894, 6.01, 9.906], [7.291, 6.694, 8.397], [4.309, 4.074, 6.693], [4.193, 8.1, 13.05], [8.669, 8.635, 11.119], [3.362, 9.729, 8.203], [4.557, 2.524, 7.006], [8.149, 4.062, 5.396], [8.451, 0.153, 7.269], [8.473, 1.536, 8.138], [9.618, 7.952, 10.032], [3.936, 0.01, 9.512], [7.405, 5.312, 7.549], [1.446, 8.425, 9.12], [3.285, 7.091, 7.769], [7.002, 2.208, 8.207], [9.685, 7.836, 5.353], [3.495, 9.141, 12.148], [9.95, 4.041, 11.87], [7.76, 6.238, 9.866], [0.74, 3.119, 18.382], [7.586, 1.39, 11.935], [8.331, 1.978, 13.297], [3.16, 2.759, 10.836], [8.974, 1.21, 9.637], [9.016, 0.685, 14.06], [4.376, 4.826, 8.128], [2.19, 4.234, 13.067], [6.062, 5.62, 11.856], [4.568, 3.573, 10.986], [0.943, 4.451, 9.472], [0.984, 4.418, 7.884], [3.172, 1.286, 10.18], [2.252, 9.988, 12.495], [9.368, 2.627, 7.378], [7.541, 2.992, 14.141], [7.318, 6.586, 5.223], [1.026, 5.926, 5.627], [5.529, 4.662, 5.768], [2.013, 10.405, 20.0], [4.461, 6.877, 22.29], [6.948, 1.631, 24.049], [4.461, 10.377, 22.292], [7.329, 3.407, 19.965], [6.991, 6.878, 22.093], [1.744, 6.873, 22.114], [7.634, 5.408, 16.05], [6.948, 5.128, 24.047], [4.149, 1.623, 24.11], [5.852, 1.635, 20.449], [9.388, 8.625, 24.113], [1.703, 5.124, 24.07], [6.948, 8.634, 24.043], [9.718, 3.37, 22.298], [4.636, 1.993, 16.685], [7.125, 10.344, 19.937], [7.335, 7.148, 16.637], [3.016, 8.716, 20.082], [0.983, 5.119, 20.361], [8.393, 8.709, 20.212], [6.99, 10.384, 22.089], [3.0, 6.874, 23.693], [8.666, 10.302, 18.07], [1.87, 7.021, 19.962], [9.833, 8.672, 18.8], [10.836, 1.622, 22.593], [9.788, 1.698, 18.661], [8.241, 10.375, 23.677], [6.091, 6.68, 18.285], [1.745, 10.375, 22.112], [3.139, 1.561, 20.345], [5.745, 5.112, 20.374], [3.0, 3.373, 23.693], [5.818, 10.513, 18.39], [10.833, 5.122, 22.595], [5.656, 8.047, 16.04], [8.241, 6.875, 23.68], [3.0, 10.374, 23.694], [9.718, 10.373, 22.296], [0.696, 10.299, 18.331], [4.617, 2.914, 14.152], [6.993, 3.373, 22.09], [1.845, 3.234, 20.003], [0.751, 4.772, 12.528], [8.338, 5.177, 20.16], [8.241, 3.371, 23.679], [4.148, 8.624, 24.109], [5.579, 5.127, 22.574], [4.798, 5.047, 18.5], [7.265, 6.89, 20.003], [1.745, 3.368, 22.111], [4.464, 3.376, 22.294], [1.902, 10.461, 16.583], [4.579, 1.705, 18.861], [3.482, 3.564, 18.906], [5.578, 8.628, 22.571], [5.581, 1.627, 22.573], [5.9, 8.59, 20.405], [1.704, 8.626, 24.07], [9.387, 5.121, 24.111], [3.392, 6.39, 18.848], [10.834, 8.625, 22.595], [8.571, 7.125, 18.292], [0.552, 1.564, 20.417], [3.111, 9.09, 16.014], [1.705, 1.626, 24.07], [9.391, 1.621, 24.112], [4.222, 4.666, 16.391], [9.718, 6.874, 22.301], [4.147, 5.126, 24.108], [2.368, 1.602, 15.473], [8.344, 1.531, 20.111], [8.89, 10.543, 15.927], [5.235, 10.255, 16.083], [4.545, 8.48, 18.547], [2.195, 4.11, 14.657], [8.603, 3.3, 18.336], [3.901, 7.18, 15.077], [9.66, 1.59, 16.593], [8.025, 7.505, 12.082], [3.187, 10.775, 18.194], [3.672, 3.077, 15.556], [7.36, 3.212, 16.317], [10.79, 10.059, 15.444], [0.682, 7.198, 18.377], [0.52, 8.706, 20.47], [0.798, 0.778, 13.515], [7.219, 0.671, 15.814], [8.576, 8.724, 15.99], [6.011, 3.322, 18.395], [9.928, 5.151, 18.458]]}, "run_times": ["melt and quench of 2 cells with the learned potential PET-MAD, 64 runs (164 atoms): 2,000 to 4,723 s each on 4 vCPUs (AMD EPYC, Intel Xeon).", "r²SCAN relaxation, 128 runs (164 atoms): 108 to 701 s each on 16 vCPUs (AMD EPYC, Intel Xeon).", "HSE06 single point, 4 runs (164 atoms): 412 to 460 s each on 16 vCPUs (AMD EPYC)."]}